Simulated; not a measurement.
{"subject": "Diffusion of Br along the Σ5 (210)[001] symmetric tilt boundary of Ir (fcc)", "series": ["Solutes and the host's own atoms diffusing along the Σ5 (210)[001] symmetric tilt boundary of Ir (fcc), in which the moving element changes", "Diffusion of Br along grain boundaries of Ir (fcc), in which the boundary changes", "Diffusion of Br along the Σ5 (210)[001] symmetric tilt boundary of metals, in which the host changes"], "method": "Plane-wave PAW r²SCAN, at a cutoff of 570 eV, with no spin–orbit coupling, zero-point energy, tunnelling or entropy. The periodic cell has 150 sites and one defect, 8.6 Å from its images. Its size is fixed, as are the atoms at its second boundary, 13.3 Å away. The perfect crystal's cell has 108 sites, and meshes that are about as dense. A learned potential proposed the defect's forms and the hops between them, some of several atoms at once, within about 4.5 Å of the boundary. An optimiser of ours then relaxed on r²SCAN's forces the forms that might be lowest, and the forms and saddles of the lowest routes, aiming at 0.03 eV/Å, on 5 k-points and with a Gaussian smearing of 0.25 eV. Those runs had no spin. It passed by those of the host's hops that the potential, corrected by the case's DFT results, put about 0.3 eV or more under their route's top. For some lesser hop it found only a path that stays under the route's top, and no saddle. Hops in which atoms pass from site to site in a ring round the cell were left out. Each relaxed hop was traced from end to end, in steps that move no atom by more than about 1 Å, so a short one may have no points but its ends and its top. No frequencies were calculated. Each energy is a single point on 25 k-points, with a search for lower electronic states, extrapolated from a smearing of 0.15 eV. There the program solves a few k-points and interpolates to the rest, and the search's trials take a coarser mesh. The other methods are such single points on r²SCAN's deciding structures, on 25 k-points, scaled to their own volume of Ir: PBEsol (330 eV, lengths × 0.9959) and RPBE (330 eV, lengths × 1.011). Lengths, charges and moments are r²SCAN's. A route is a chain of hops that carries Br on without end, at least partly along the named direction, and its migration barrier is its highest point over that defect's lowest form. A guest and its vacancy or extra atom travel together, within about half the cell's width, so routes on which they part are left out. Each activation energy counts from the lowest state in its own cell, so where the boundary binds the mover it can have a higher one than the crystal and still carry more. An activation energy adds the cost of forming that defect from the lowest state of Br in the same cell, with the host's atoms taken from or given to the perfect crystal.", "known_errors": "In random cases without a gap, a second search, twice as hard and on another potential, changed the easiest direction's value by 0.03 eV on average (2% of the mean value), and by over 0.1 eV in 4 of 32, and the other direction's by 0.02 eV on average (1% of the mean value), and by over 0.1 eV in 3 of 32. In tests, mostly of metals' grain boundaries, a new search in a cell of about twice the area changed the easiest direction's value by 0.15 eV on average (8% of the mean value), and by over 0.1 eV in 7 of 12, and the other direction's by 0.13 eV on average (6% of the mean value), and by over 0.1 eV in 3 of 11. One ordered boundary or interface at 0 K isn't a real one, which is more disordered and has many routes.", "lab_check": "This sort missed its lab check, of activation energies in metals. Differences between guests in one metal were off by 0.41 eV, or 148% of their measured size. Differences between metals' self-diffusion were off by 0.50 eV, or 54% of their measured size. Most guests' measurements are of the triple product, which includes segregation, and were compared with the route's top over the guest in the perfect crystal. The median of three of our higher-energy boundaries stood for a polycrystal. Each was taken in its easiest direction, though a real polycrystal needs the harder ones too.", "clean_boundary": {"method": "r²SCAN", "crystal": "fcc", "sigma": 5, "disorientation_deg": 36.87, "energy_J_m2": 1.634, "excess_volume_A": 0.4, "work_of_separation_J_m2": 5.07, "roomiest_hole_radius_A": 2.25, "roomiest_hole_radius_in_the_bulk_A": 1.92, "repeat_in_coincidence_cells": 1, "found_by": "A search of 5,099 trials on interatomic potentials, ranked by the learned PET-MAD, varied the grains' slide, the boundary's number of atoms and its repeat, at the crystal's composition. r²SCAN relaxed the lowest candidates, and this is the lowest of those that ended soundly, or the simplest that ties with it."}, "doubts": ["Some of these results are doubtful; see the notes after them."], "in_the_perfect_crystal": [{"defect": "Br on a site", "searched": {"PET-MAD": {"starts": 5, "forms": 1}, "r²SCAN": {"forms": 1}}, "forms": [{"form": "A", "Br": {"neighbours_A": {"Ir": [2.51, 2.55, 2.63, 2.68, 2.72, 2.76, 2.83, 2.87, 2.9, 2.95, 3.01, 3.04]}, "next_atom_beyond_those_A": 3.59, "Voronoi_volume_A3": 15.0, "from_the_nearest_Ir_site_A": 0.31, "Bader_charge_e": 0.0}, "over_the_lowest_form_eV": {"r²SCAN": 0.0}}], "lowest_form_over_the_lowest_state_of_Br_here_eV": {"r²SCAN": 0.0, "PBEsol": 0.0, "RPBE": 0.0}}, {"defect": "Br in place of Ir, with one Ir vacancy", "searched": {"PET-MAD": {"starts": 20, "forms": 6, "paths": 16}, "r²SCAN": {"forms": 2, "paths": 1}}, "forms": [{"form": "A", "Br": {"neighbours_A": {"Ir": [2.47, 2.47, 2.47, 2.48]}, "next_atom_beyond_those_A": 2.92, "Voronoi_volume_A3": 17.8, "from_the_nearest_Ir_site_A": 0.89, "Bader_charge_e": -0.07}, "emptiest_Ir_site_before_it_was_emptied": {"neighbours_A": {"Ir": [2.72, 2.72, 2.72, 2.72, 2.72, 2.72, 2.72, 2.72, 2.72, 2.72, 2.72, 2.72]}, "next_atom_beyond_those_A": 3.84, "Voronoi_volume_A3": 14.2}, "nearest_atom_to_that_site_now_A": 1.83, "Br_to_that_A": 1.83, "over_the_lowest_form_eV": {"r²SCAN": 0.0}}, {"form": "B", "Br": {"neighbours_A": {"Ir": [2.56, 2.56, 2.57, 2.57, 2.77, 2.8, 2.81, 2.83, 3.01, 3.02, 3.04, 3.04]}, "next_atom_beyond_those_A": 3.49, "Voronoi_volume_A3": 15.1, "from_the_nearest_Ir_site_A": 0.36, "Bader_charge_e": -0.02}, "emptiest_Ir_site_before_it_was_emptied": {"neighbours_A": {"Ir": [2.72, 2.72, 2.72, 2.72, 2.72, 2.72, 2.72, 2.72, 2.72, 2.72, 2.72, 2.72]}, "next_atom_beyond_those_A": 3.84, "Voronoi_volume_A3": 14.2}, "nearest_atom_to_that_site_now_A": 2.61, "Br_to_that_A": 4.4, "over_the_lowest_form_eV": {"r²SCAN": 1.47}}], "lowest_form_over_the_lowest_state_of_Br_here_eV": {"r²SCAN": 0.05, "PBEsol": 0.53, "RPBE": 0.19}, "main_hops": [{"hop": 1, "between_forms": ["A", "B"], "atoms_that_move_A": [["Ir", 2.58]], "Ir_at_the_top": {"neighbours_A": {"Ir": [2.46, 2.48, 2.51, 2.54, 2.76, 2.87, 3.03, 3.11], "Br": [2.91]}, "next_atom_beyond_those_A": 3.46, "Voronoi_volume_A3": 17.2, "Bader_charge_e": 0.08}, "top_over_its_two_ends_eV": {"r²SCAN": [3.04, 1.57]}, "top_over_the_lowest_form_eV": {"r²SCAN": 3.04}}], "lowest_route_in_any_direction": {"hops_in_a_repeat": 4, "repeat_A": 2.72, "highest_hop": 1, "migration_barrier_eV": {"r²SCAN": 3.04, "PBEsol": 3.06, "RPBE": 2.79}}}, {"defect": "Br as an interstitial, or on a site beside an interstitial Ir atom", "not_calculated": "The learned potential put this defect's forms, and any routes that it found, over 1 eV above another's."}], "at_the_boundary": [{"defect": "Br on a site", "searched": {"PET-MAD": {"starts": 26, "forms": 10}, "r²SCAN": {"forms": 1}}, "forms": [{"form": "A", "Br": {"height_A": 0.03, "neighbours_A": {"Ir": [2.52, 2.52, 2.54, 2.54]}, "next_atom_beyond_those_A": 3.06, "Voronoi_volume_A3": 18.1, "from_the_nearest_Ir_site_A": 0.63, "Bader_charge_e": -0.08}, "over_the_lowest_form_eV": {"r²SCAN": 0.0}}]}, {"defect": "Br in place of Ir, with one Ir vacancy", "searched": {"PET-MAD": {"starts": 224, "forms": 198, "paths": 1480}, "r²SCAN": {"forms": 26, "paths": 22, "further_tops_looked_at": 56}}, "forms": [{"form": "A", "Br": {"height_A": 0.03, "neighbours_A": {"Ir": [2.54, 2.59, 2.59, 2.68]}, "next_atom_beyond_those_A": 3.32, "Voronoi_volume_A3": 21.1, "from_the_nearest_Ir_site_A": 1.46, "Bader_charge_e": -0.11}, "emptiest_Ir_site_before_it_was_emptied": {"height_A": 1.17, "neighbours_A": {"Ir": [2.41, 2.62, 2.62, 2.62, 2.64, 2.69, 2.69, 2.83, 2.85, 2.85]}, "next_atom_beyond_those_A": 3.68, "Voronoi_volume_A3": 14.9}, "nearest_atom_to_that_site_now_A": 1.48, "Br_to_that_A": 1.48, "over_the_lowest_form_eV": {"r²SCAN": 0.0}}, {"form": "B", "Br": {"height_A": 0.45, "neighbours_A": {"Ir": [2.38, 2.52, 2.52]}, "next_atom_beyond_those_A": 3.07, "Voronoi_volume_A3": 20.6, "from_the_nearest_Ir_site_A": 1.0, "Bader_charge_e": -0.13}, "emptiest_Ir_site_before_it_was_emptied": {"height_A": 1.23, "neighbours_A": {"Ir": [2.41, 2.62, 2.62, 2.63, 2.64, 2.69, 2.69, 2.81, 2.87, 2.87]}, "next_atom_beyond_those_A": 3.68, "Voronoi_volume_A3": 15.0}, "nearest_atom_to_that_site_now_A": 1.81, "Br_to_that_A": 1.81, "over_the_lowest_form_eV": {"r²SCAN": 0.02}}, {"form": "C", "Br": {"height_A": 0.38, "neighbours_A": {"Ir": [2.38, 2.52, 2.52]}, "next_atom_beyond_those_A": 3.06, "Voronoi_volume_A3": 20.6, "from_the_nearest_Ir_site_A": 0.99, "Bader_charge_e": -0.13}, "emptiest_Ir_site_before_it_was_emptied": {"height_A": 1.17, "neighbours_A": {"Ir": [2.41, 2.62, 2.62, 2.62, 2.64, 2.69, 2.69, 2.83, 2.85, 2.85]}, "next_atom_beyond_those_A": 3.68, "Voronoi_volume_A3": 14.9}, "nearest_atom_to_that_site_now_A": 1.84, "Br_to_that_A": 1.84, "over_the_lowest_form_eV": {"r²SCAN": 0.06}}, {"form": "D", "Br": {"height_A": 0.53, "neighbours_A": {"Ir": [2.51, 2.56, 2.57]}, "next_atom_beyond_those_A": 2.91, "Voronoi_volume_A3": 21.2, "from_the_nearest_Ir_site_A": 1.27, "Bader_charge_e": -0.13}, "emptiest_Ir_site_before_it_was_emptied": {"height_A": 1.9, "neighbours_A": {"Ir": [2.63, 2.69, 2.69, 2.73, 2.74, 2.74, 2.75, 2.77, 2.77, 2.8, 2.8]}, "next_atom_beyond_those_A": 3.74, "Voronoi_volume_A3": 15.5}, "nearest_atom_to_that_site_now_A": 1.65, "Br_to_that_A": 1.65, "over_the_lowest_form_eV": {"r²SCAN": 0.92}}, {"form": "E", "Br": {"height_A": 0.03, "neighbours_A": {"Ir": [2.5, 2.53, 2.63, 2.64, 2.67]}, "next_atom_beyond_those_A": 3.27, "Voronoi_volume_A3": 19.1, "from_the_nearest_Ir_site_A": 1.45, "Bader_charge_e": -0.09}, "emptiest_Ir_site_before_it_was_emptied": {"height_A": 1.84, "neighbours_A": {"Ir": [2.62, 2.69, 2.69, 2.74, 2.74, 2.74, 2.75, 2.77, 2.77, 2.8, 2.8]}, "next_atom_beyond_those_A": 3.74, "Voronoi_volume_A3": 15.5}, "nearest_atom_to_that_site_now_A": 1.63, "Br_to_that_A": 3.43, "host_atoms_well_off_their_sites": 1, "over_the_lowest_form_eV": {"r²SCAN": 1.15}}, {"form": "F", "Br": {"height_A": 0.09, "neighbours_A": {"Ir": [2.35, 2.51, 2.55, 2.63, 2.83]}, "next_atom_beyond_those_A": 3.2, "Voronoi_volume_A3": 18.7, "from_the_nearest_Ir_site_A": 1.5, "Bader_charge_e": -0.09}, "emptiest_Ir_site_before_it_was_emptied": {"height_A": 1.9, "neighbours_A": {"Ir": [2.63, 2.69, 2.69, 2.73, 2.74, 2.74, 2.75, 2.77, 2.77, 2.8, 2.8]}, "next_atom_beyond_those_A": 3.74, "Voronoi_volume_A3": 15.5}, "nearest_atom_to_that_site_now_A": 2.69, "Br_to_that_A": 3.55, "host_atoms_well_off_their_sites": 1, "over_the_lowest_form_eV": {"r²SCAN": 1.85}}], "lowest_form_over_the_lowest_state_of_Br_here_eV": {"r²SCAN": 0.0, "PBEsol": 0.0, "RPBE": 0.0}, "main_hops": [{"hop": 1, "between_forms": ["E", "one that isn't listed"], "atoms_that_move_A": [["Ir", 2.24], ["Br", 1.24]], "Br_at_the_top": {"height_A": 0.81, "neighbours_A": {"Ir": [2.35, 2.45, 2.56, 2.61, 2.8]}, "next_atom_beyond_those_A": 3.13, "Voronoi_volume_A3": 17.2, "Bader_charge_e": -0.07}, "top_over_the_lowest_form_eV": {"r²SCAN": 2.55}}, {"hop": 2, "between_forms": ["B", "D"], "atoms_that_move_A": [["Ir", 2.9], ["Br", 1.11]], "Br_at_the_top": {"height_A": 0.58, "neighbours_A": {"Ir": [2.37, 2.52, 2.57]}, "next_atom_beyond_those_A": 2.86, "Voronoi_volume_A3": 18.6, "Bader_charge_e": -0.1}, "top_over_its_two_ends_eV": {"r²SCAN": [2.56, 1.66]}, "top_over_the_lowest_form_eV": {"r²SCAN": 2.58}}, {"hop": 3, "between_forms": ["F", "E"], "atoms_that_move_A": [["Ir", 2.97], ["Ir", 2.24], ["Ir", 1.75]], "Ir_at_the_top": {"height_A": 0.26, "neighbours_A": {"Ir": [2.43, 2.51, 2.56, 2.6, 2.81, 3.0]}, "next_atom_beyond_those_A": 3.3, "Voronoi_volume_A3": 19.5, "Bader_charge_e": 0.04}, "top_over_its_two_ends_eV": {"r²SCAN": [0.79, 1.49]}, "top_over_the_lowest_form_eV": {"r²SCAN": 2.64}}], "lowest_route_along_[001]": {"hops_in_a_repeat": 4, "repeat_A": {"[001]": 3.85, "[1-20]": 0.0}, "highest_hop": 2, "migration_barrier_eV": {"r²SCAN": 2.58, "PBEsol": 2.63, "RPBE": 2.36}}, "lowest_route_along_[1-20]": {"hops_in_a_repeat": 13, "repeat_A": {"[001]": 1.92, "[1-20]": 4.3}, "highest_hop": 3, "migration_barrier_eV": {"r²SCAN": 2.64, "PBEsol": 2.76, "RPBE": 2.45}}}, {"defect": "Br as an interstitial, or on a site beside an interstitial Ir atom", "searched": {"PET-MAD": {"starts": 156, "forms": 55, "paths": 636}, "r²SCAN": {"forms": 8, "paths": 7, "further_tops_looked_at": 9}}, "forms": [{"form": "A", "Br": {"height_A": 0.03, "neighbours_A": {"Ir": [2.47, 2.49, 2.54, 2.54]}, "next_atom_beyond_those_A": 2.96, "Voronoi_volume_A3": 17.7, "from_the_nearest_Ir_site_A": 0.72, "Bader_charge_e": -0.07}, "Ir_atom_farthest_off_a_site": {"height_A": 0.05, "neighbours_A": {"Ir": [2.44, 2.45, 2.5, 2.51, 2.51, 2.51]}, "next_atom_beyond_those_A": 2.8, "Voronoi_volume_A3": 13.9, "from_the_nearest_Ir_site_A": 2.19}, "Br_to_that_A": 2.96, "host_atoms_well_off_their_sites": 1, "over_the_lowest_form_eV": {"r²SCAN": 0.0}}, {"form": "B", "Br": {"height_A": 0.04, "neighbours_A": {"Ir": [2.3, 2.33, 2.34, 2.41, 2.42]}, "next_atom_beyond_those_A": 3.09, "Voronoi_volume_A3": 14.7, "from_the_nearest_Ir_site_A": 1.65, "Bader_charge_e": -0.07}, "over_the_lowest_form_eV": {"r²SCAN": 0.37}}, {"form": "C", "Br": {"height_A": 1.05, "neighbours_A": {"Ir": [2.41, 2.44, 2.53, 2.55, 2.66, 2.73]}, "next_atom_beyond_those_A": 3.08, "Voronoi_volume_A3": 16.1, "from_the_nearest_Ir_site_A": 0.72, "Bader_charge_e": -0.1}, "Ir_atom_farthest_off_a_site": {"height_A": 0.22, "neighbours_A": {"Ir": [2.36, 2.5, 2.53, 2.56, 2.6, 2.6, 2.82, 2.84, 2.96], "Br": [2.73]}, "next_atom_beyond_those_A": 3.41, "Voronoi_volume_A3": 13.8, "from_the_nearest_Ir_site_A": 2.04}, "Br_to_that_A": 2.73, "host_atoms_well_off_their_sites": 1, "over_the_lowest_form_eV": {"r²SCAN": 0.37}}, {"form": "D", "Br": {"height_A": 0.51, "neighbours_A": {"Ir": [2.45, 2.48, 2.54]}, "next_atom_beyond_those_A": 3.04, "Voronoi_volume_A3": 20.5, "from_the_nearest_Ir_site_A": 0.96, "Bader_charge_e": -0.13}, "Ir_atom_farthest_off_a_site": {"height_A": 0.06, "neighbours_A": {"Ir": [2.37, 2.4, 2.49, 2.53, 2.55, 2.58, 2.66, 2.75]}, "next_atom_beyond_those_A": 3.34, "Voronoi_volume_A3": 14.2, "from_the_nearest_Ir_site_A": 2.06}, "Br_to_that_A": 3.36, "host_atoms_well_off_their_sites": 2, "over_the_lowest_form_eV": {"r²SCAN": 1.38}}], "main_hops": [{"hop": 1, "between_forms": ["B", "B"], "atoms_that_move_A": [["Br", 1.55]], "Br_at_the_top": {"height_A": 0.04, "neighbours_A": {"Ir": [2.33, 2.33, 2.5, 2.52, 2.63, 2.68, 2.78, 2.78, 2.91]}, "next_atom_beyond_those_A": 3.27, "Voronoi_volume_A3": 13.7, "Bader_charge_e": -0.14}, "top_over_its_two_ends_eV": {"r²SCAN": [0.62, 0.62]}, "top_over_the_lowest_form_eV": {"r²SCAN": 0.99}}, {"hop": 2, "between_forms": ["C", "D"], "atoms_that_move_A": [["Ir", 2.27], ["Br", 1.27]], "Br_at_the_top": {"height_A": 0.53, "neighbours_A": {"Ir": [2.44, 2.45, 2.54, 2.69]}, "next_atom_beyond_those_A": 3.06, "Voronoi_volume_A3": 19.1, "Bader_charge_e": -0.1}, "top_over_its_two_ends_eV": {"r²SCAN": [1.47, 0.46]}, "top_over_the_lowest_form_eV": {"r²SCAN": 1.84}}], "lowest_route_along_[001]": {"hops_in_a_repeat": 3, "repeat_A": {"[001]": 3.84, "[1-20]": 0.0}, "highest_hop": 1, "migration_barrier_eV": {"r²SCAN": 0.99, "PBEsol": 0.75, "RPBE": 0.94}}, "lowest_route_along_[1-20]": {"hops_in_a_repeat": 8, "repeat_A": {"[001]": 1.92, "[1-20]": 4.3}, "highest_hop": 2, "migration_barrier_eV": {"r²SCAN": 1.84, "PBEsol": 2.04, "RPBE": 1.68}}}], "result": {"in the perfect crystal": {"carried_in_r²SCAN_by": "Br in place of Ir, with one Ir vacancy", "activation_energy_eV": {"r²SCAN": 3.1, "PBEsol": 3.6, "RPBE": 2.99}}, "along [001]": {"carried_in_r²SCAN_by": "Br in place of Ir, with one Ir vacancy", "activation_energy_eV": {"r²SCAN": 2.58, "PBEsol": 2.45, "RPBE": 2.36}}, "along [1-20]": {"carried_in_r²SCAN_by": "Br in place of Ir, with one Ir vacancy", "activation_energy_eV": {"r²SCAN": 2.64, "PBEsol": 2.76, "RPBE": 2.45}}, "segregation_energy_eV_negative_if_bound": {"r²SCAN": -2.41, "PBEsol": -1.96, "RPBE": -2.14}, "easiest_top_over_the_lowest_state_in_the_perfect_crystal_eV": {"r²SCAN": 0.17, "PBEsol": 0.49, "RPBE": 0.22}, "easiest_direction_less_the_perfect_crystal_eV": {"r²SCAN": -0.52, "PBEsol": -1.15, "RPBE": -0.63}, "agreement": "The methods agree on the sign. In r²SCAN, PBEsol and RPBE the activation energy is lower along the boundary. They span 0.63 eV, or 55% of the largest.", "with_the_segregation_energy_counted": {"about": "That difference plus the segregation energy is the change in the activation energy of the flux of Br, while it's dilute and in equilibrium with the perfect crystal. A strongly bound one soon fills its sites, and then gains less.", "easiest_direction_less_the_perfect_crystal_eV": {"r²SCAN": -2.92, "PBEsol": -3.11, "RPBE": -2.76}, "agreement": "The methods agree on the sign. In r²SCAN, PBEsol and RPBE that flux has a lower activation energy along the boundary. They span 0.35 eV, or 11% of the largest."}, "log10_rates": {"about": "The common logarithm of (kT/h) exp(−E/kT), per second, with that activation energy as E. The prefactor is assumed, and entropies and correlation are left out, so it may be off by a few powers of ten.", "at_100_C": {"easiest direction": {"r²SCAN": -22.0, "PBEsol": -20.2, "RPBE": -19.0, "spread": 3.0}, "perfect crystal": {"r²SCAN": -29.0, "PBEsol": -35.7, "RPBE": -27.5, "spread": 8.2}}, "at_400_C": {"easiest direction": {"r²SCAN": -6.2, "PBEsol": -5.2, "RPBE": -4.5, "spread": 1.7}, "perfect crystal": {"r²SCAN": -10.1, "PBEsol": -13.8, "RPBE": -9.2, "spread": 4.6}}}}, "structures": {"of": "Br in place of Ir, with one Ir vacancy, at the boundary, relaxed in r²SCAN", "cell_A": [[9.6125, 4.2988, 0.0], [0.0, 8.5976, 0.0], [0.0, 0.0, 26.6006]], "boundary_at_z_A": 13.3, "symbols": "Ir Ir Ir Ir Ir Ir Ir Ir Ir Ir Ir Ir Ir Ir Ir Ir Ir Ir Ir Ir Ir Ir Ir Ir Ir Ir Ir Ir Ir Ir Ir Ir Ir Ir Ir Ir Ir Ir Ir Ir Ir Ir Ir Ir Ir Ir Ir Ir Ir Ir Ir Ir Ir Ir Ir Ir Ir Ir Ir Ir Ir Ir Ir Ir Ir Ir Ir Ir Ir Ir Ir Ir Ir Ir Ir Ir Ir Ir Ir Ir Ir Ir Ir Ir Ir Ir Ir Ir Ir Ir Ir Ir Ir Ir Ir Ir Ir Ir Ir Ir Ir Ir Ir Ir Ir Ir Ir Ir Ir Ir Ir Ir Ir Ir Ir Ir Ir Ir Ir Ir Ir Ir Ir Ir Ir Ir Ir Ir Ir Ir Ir Ir Ir Ir Ir Ir Ir Ir Ir Ir Ir Ir Ir Ir Ir Ir Ir Ir Br", "lowest_form_A": [[3.84, 0.48, 1.17], [3.84, 3.02, 1.84], [3.84, 3.0, 24.7], [3.84, 0.45, 25.37], [1.92, 2.21, 26.58], [5.77, 4.78, 1.17], [5.77, 7.32, 1.84], [5.77, 7.3, 24.7], [5.77, 4.75, 25.37], [3.84, 6.51, 26.58], [7.69, 9.08, 1.17], [7.69, 11.62, 1.84], [7.69, 11.59, 24.7], [7.69, 9.05, 25.37], [5.77, 10.81, 26.58], [9.61, 4.78, 1.17], [9.61, 7.32, 1.84], [9.61, 7.3, 24.7], [9.61, 4.75, 25.37], [7.69, 6.51, 26.58], [11.54, 9.08, 1.17], [11.54, 11.62, 1.84], [11.54, 11.59, 24.7], [11.54, 9.05, 25.37], [9.61, 10.81, 26.58], [1.92, 1.3, 2.75], [1.92, 3.86, 3.64], [3.84, 2.16, 4.46], [1.92, 0.44, 5.33], [1.92, 3.02, 6.25], [3.84, 1.31, 7.02], [3.84, 3.89, 7.94], [1.93, 2.18, 8.84], [3.84, 0.48, 9.6], [3.79, 3.03, 10.58], [1.92, 1.31, 11.39], [3.93, 2.04, 13.27], [1.92, 1.3, 15.15], [3.79, 3.02, 15.96], [3.84, 0.46, 16.94], [1.92, 2.16, 17.7], [3.84, 3.87, 18.6], [3.84, 1.29, 19.52], [1.92, 3.0, 20.29], [1.92, 0.41, 21.21], [3.84, 2.14, 22.08], [1.92, 3.83, 22.89], [1.92, 1.27, 23.78], [3.84, 5.6, 2.76], [3.84, 8.15, 3.65], [5.77, 6.46, 4.46], [3.85, 4.73, 5.34], [3.85, 7.31, 6.24], [5.78, 5.61, 7.03], [5.77, 8.19, 7.91], [3.84, 6.46, 8.8], [5.77, 4.75, 9.6], [5.76, 7.33, 10.47], [3.9, 5.62, 11.37], [3.89, 8.18, 12.05], [5.78, 6.38, 13.27], [3.89, 8.17, 14.49], [3.9, 5.61, 15.17], [5.76, 7.31, 16.07], [5.77, 4.74, 16.94], [3.84, 6.44, 17.74], [5.77, 8.17, 18.63], [5.78, 5.59, 19.51], [3.85, 7.29, 20.3], [3.85, 4.71, 21.2], [5.77, 6.43, 22.08], [3.84, 8.13, 22.89], [3.84, 5.57, 23.78], [5.77, 9.9, 2.75], [5.77, 12.46, 3.65], [7.69, 10.76, 4.46], [5.76, 9.03, 5.33], [5.76, 11.62, 6.24], [7.68, 9.91, 7.03], [7.7, 12.49, 7.92], [5.76, 10.77, 8.79], [7.68, 9.05, 9.6], [7.7, 11.62, 10.49], [5.78, 9.91, 11.39], [5.75, 12.43, 12.06], [7.66, 10.68, 13.27], [5.75, 12.42, 14.48], [5.78, 9.9, 15.15], [7.7, 11.61, 16.05], [7.68, 9.03, 16.94], [5.76, 10.75, 17.75], [7.69, 12.47, 18.62], [7.68, 9.89, 19.51], [5.76, 11.6, 20.3], [5.76, 9.01, 21.21], [7.69, 10.73, 22.08], [5.77, 12.43, 22.89], [5.77, 9.88, 23.79], [7.69, 5.6, 2.75], [7.69, 8.16, 3.65], [9.61, 6.46, 4.46], [7.69, 4.73, 5.33], [7.7, 7.32, 6.23], [9.62, 5.6, 7.02], [9.62, 8.18, 7.94], [7.69, 6.46, 8.78], [9.62, 4.76, 9.6], [9.62, 7.3, 10.52], [7.67, 5.59, 11.39], [7.67, 8.12, 12.06], [9.53, 6.36, 13.27], [7.67, 8.1, 14.48], [7.67, 5.57, 15.15], [9.62, 7.28, 16.02], [9.62, 4.75, 16.94], [7.69, 6.44, 17.76], [9.62, 8.17, 18.6], [9.62, 5.58, 19.52], [7.7, 7.3, 20.31], [7.69, 4.71, 21.21], [9.61, 6.44, 22.08], [7.69, 8.14, 22.89], [7.69, 5.58, 23.79], [9.61, 9.9, 2.76], [9.61, 12.46, 3.65], [11.53, 10.75, 4.48], [9.61, 9.03, 5.34], [9.61, 11.61, 6.23], [11.53, 9.9, 7.04], [11.54, 12.49, 7.92], [9.62, 10.75, 8.81], [11.54, 9.05, 9.67], [11.54, 11.6, 10.52], [9.57, 9.86, 11.38], [9.6, 12.47, 12.06], [11.67, 11.09, 13.26], [9.6, 12.45, 14.47], [9.57, 9.85, 15.16], [11.54, 11.58, 16.02], [11.54, 9.04, 16.87], [9.62, 10.74, 17.74], [11.54, 12.47, 18.62], [11.53, 9.88, 19.5], [9.61, 11.59, 20.31], [9.61, 9.01, 21.2], [11.53, 10.72, 22.06], [9.61, 12.43, 22.89], [9.61, 9.87, 23.78], [1.28, 4.37, 13.27]], "top_of_the_easiest_route_A": [[3.84, 0.48, 1.17], [3.84, 3.02, 1.84], [3.84, 3.0, 24.7], [3.84, 0.45, 25.37], [1.92, 2.21, 26.58], [5.77, 4.78, 1.17], [5.77, 7.32, 1.84], [5.77, 7.3, 24.7], [5.77, 4.75, 25.37], [3.84, 6.51, 26.58], [7.69, 9.08, 1.17], [7.69, 11.62, 1.84], [7.69, 11.59, 24.7], [7.69, 9.05, 25.37], [5.77, 10.81, 26.58], [9.61, 4.78, 1.17], [9.61, 7.32, 1.84], [9.61, 7.3, 24.7], [9.61, 4.75, 25.37], [7.69, 6.51, 26.58], [11.54, 9.08, 1.17], [11.54, 11.62, 1.84], [11.54, 11.59, 24.7], [11.54, 9.05, 25.37], [9.61, 10.81, 26.58], [1.92, 1.31, 2.74], [1.92, 3.87, 3.64], [3.84, 2.18, 4.45], [1.91, 0.46, 5.32], [1.92, 3.05, 6.23], [3.84, 1.34, 6.99], [3.84, 3.93, 7.9], [1.89, 2.21, 8.81], [3.85, 0.48, 9.58], [3.88, 2.99, 10.32], [1.93, 1.38, 11.43], [3.85, 2.02, 13.42], [1.91, 3.69, 14.42], [1.91, 1.18, 15.14], [3.85, 2.95, 16.04], [3.84, 0.4, 16.95], [1.92, 2.1, 17.76], [3.84, 3.83, 18.63], [3.85, 1.25, 19.53], [1.92, 2.97, 20.31], [1.92, 0.38, 21.21], [3.85, 2.12, 22.09], [1.92, 3.82, 22.9], [1.92, 1.26, 23.79], [3.84, 5.61, 2.74], [3.84, 8.16, 3.65], [5.77, 6.47, 4.45], [3.84, 4.76, 5.33], [3.83, 7.34, 6.22], [5.77, 5.65, 7.02], [5.76, 8.21, 7.9], [3.84, 6.49, 8.8], [5.76, 4.82, 9.57], [5.73, 7.33, 10.5], [2.93, 4.22, 12.22], [3.93, 8.28, 12.08], [5.79, 6.46, 13.31], [3.91, 8.06, 14.5], [3.87, 5.52, 15.16], [5.79, 7.24, 16.06], [5.77, 4.69, 16.95], [3.84, 6.39, 17.75], [5.77, 8.13, 18.63], [5.77, 5.55, 19.53], [3.85, 7.26, 20.31], [3.84, 4.69, 21.21], [5.77, 6.41, 22.09], [3.84, 8.12, 22.9], [3.84, 5.57, 23.79], [5.77, 9.91, 2.74], [5.76, 12.47, 3.64], [7.69, 10.77, 4.45], [5.77, 9.05, 5.32], [5.77, 11.64, 6.22], [7.7, 9.93, 7.0], [7.69, 12.53, 7.9], [5.79, 10.78, 8.74], [7.68, 9.11, 9.59], [7.63, 11.69, 10.5], [5.76, 9.96, 11.39], [5.6, 12.57, 12.04], [7.71, 10.68, 13.33], [5.79, 12.36, 14.45], [5.79, 9.85, 15.17], [7.68, 11.55, 16.06], [7.69, 8.99, 16.97], [5.76, 10.7, 17.77], [7.69, 12.42, 18.63], [7.69, 9.85, 19.53], [5.76, 11.56, 20.32], [5.77, 8.98, 21.22], [7.69, 10.71, 22.09], [5.77, 12.42, 22.9], [5.77, 9.86, 23.79], [7.69, 5.61, 2.74], [7.69, 8.17, 3.64], [9.61, 6.47, 4.45], [7.69, 4.76, 5.32], [7.7, 7.35, 6.24], [9.61, 5.64, 7.0], [9.62, 8.22, 7.94], [7.7, 6.51, 8.78], [9.6, 4.83, 9.59], [9.62, 7.36, 10.56], [7.6, 5.65, 11.4], [7.68, 8.19, 12.07], [9.59, 6.38, 13.33], [7.69, 8.09, 14.48], [7.68, 5.55, 15.17], [9.61, 7.25, 16.03], [9.62, 4.7, 16.95], [7.69, 6.4, 17.78], [9.62, 8.13, 18.63], [9.61, 5.55, 19.53], [7.7, 7.26, 20.32], [7.69, 4.68, 21.22], [9.61, 6.42, 22.09], [7.69, 8.12, 22.9], [7.69, 5.57, 23.79], [9.61, 9.9, 2.75], [9.61, 12.47, 3.64], [11.54, 10.77, 4.46], [9.62, 9.05, 5.32], [9.61, 11.64, 6.23], [11.53, 9.93, 7.05], [11.52, 12.52, 7.91], [9.6, 10.8, 8.78], [11.57, 9.1, 9.71], [11.54, 11.73, 10.45], [9.5, 9.96, 11.33], [9.48, 12.6, 12.08], [9.58, 12.38, 14.48], [9.59, 9.83, 15.2], [11.54, 11.57, 16.05], [11.53, 8.98, 16.87], [9.62, 10.7, 17.76], [11.54, 12.44, 18.65], [11.54, 9.85, 19.51], [9.61, 11.56, 20.32], [9.62, 8.98, 21.21], [11.54, 10.71, 22.09], [9.61, 12.42, 22.9], [9.61, 9.86, 23.79], [1.94, 6.32, 12.72]]}, "notes_on_the_results": {"doubts": ["For Br in place of Ir, with one Ir vacancy, at the boundary: in this narrow cell it can travel through its periodic image, by a closed row of displaced atoms or by leaving a part of itself behind, which is no lone defect's route. Such forms, and the hops whose proposed paths do so, were set aside. ", "For Br in place of Ir, with one Ir vacancy, at the boundary: its highest hop along [1-20] moves 3 atoms at once, by 7.0 Å in all, in a cell only 8.6 Å wide, so its barrier may depend on that width."]}, "run_times": ["search for forms and paths on the learned potential PET-MAD, 36 runs (107 to 151 atoms): 2 to 2,540 s each on 8 vCPUs (AMD EPYC, Intel Xeon).", "search for forms and paths on the learned potential PET-MAD, 3 runs (149 to 151 atoms): 3,634 to 7,131 s each on 16 vCPUs (AMD EPYC, Intel Xeon).", "force constants on the learned potential PET-MAD, from which DFT's optimiser starts, 30 runs (149 to 151 atoms): 45 to 230 s each on 8 vCPUs (AMD EPYC, Intel Xeon).", "r²SCAN relaxations of forms, paths and saddles in the DFT code, 40 runs (149 to 151 atoms): 13 to 262 s each on one H100.", "r²SCAN single point, with a search for lower electronic states, in the DFT code, 20 runs (107 to 151 atoms): 46 to 93 s each on one H100.", "PBEsol stresses of the perfect crystal, for its lattice, in the DFT code (1 atoms): 5 s on 16 vCPUs (AMD EPYC).", "PBEsol single point, with a search for lower electronic states, in the DFT code, 8 runs (149 to 151 atoms): 24 to 35 s each on one H100.", "RPBE stresses of the perfect crystal, for its lattice, in the DFT code (1 atoms): 5 s on 16 vCPUs (AMD EPYC).", "RPBE single point, with a search for lower electronic states, in the DFT code, 8 runs (149 to 151 atoms): 25 to 36 s each on one H100.", "r²SCAN relaxations of forms, paths and saddles in the DFT code (151 atoms): 4,342 s on 16 vCPUs (Intel Xeon 6975P-C).", "r²SCAN single point, with a search for lower electronic states, in the DFT code, 2 runs (108 to 150 atoms): 49 to 64 s each on one H200.", "PBEsol single point, with a search for lower electronic states, in the DFT code (150 atoms): 23 s on one H200.", "RPBE single point, with a search for lower electronic states, in the DFT code (150 atoms): 28 s on one H200.", "r²SCAN relaxations of forms, paths and saddles in the DFT code, 4 runs (107 to 108 atoms): 1,039 to 1,385 s each on 8 vCPUs (AMD EPYC 9755).", "PBEsol single point, with a search for lower electronic states, in the DFT code, 4 runs (107 to 108 atoms): 176 to 228 s each on 8 vCPUs (AMD EPYC, AMD EPYC 9755).", "RPBE single point, with a search for lower electronic states, in the DFT code, 4 runs (107 to 108 atoms): 204 to 258 s each on 8 vCPUs (AMD EPYC, AMD EPYC 9755)."]}